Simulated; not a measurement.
{"film": "amorphous Ga–Zn oxide (Ga:Zn = 1:1)", "defect": "one added H", "method": "Plane-wave PAW DFT in VASP 6.6.1, with the potentials In_d, Ga_d_GW, Zn, O and H, at 450 eV, in a periodic amorphous cell of about 72 metal atoms, made self-consistent at the one k-point (¼, ¼, ¼). Each run begins with a rough one in PBEsol, which in a charged cell gives a BRMIX warning, as it starts from neutral atoms. Every run is a single point at a structure that r²SCAN relaxed in our DFT code, in a cell that a learned potential had quenched. A defect's structure is a minimum from a search about one site. It needn't be the lowest there, nor its charge the stable one. The cell has one defect for about 100 O, and a uniform background cancels any charge. Its O are matched to the perfect film's by the least movement, which also names any vacant site, and a distance from the defect is from the nearest of that site and its H. r²SCAN and LAK are meta-GGAs, and HSE06 is a screened hybrid. A quadrupole coupling, as NMR sees it, is C_Q = eQV_zz/h, where V_zz is the largest principal value in size of the electric field gradient at the nucleus, with the atoms at rest and no spin. η is that tensor's asymmetry, from 0 to 1, and near 1 the sign of C_Q means little. Q is 2.85783 for ²H, −25.58 for ¹⁷O, 772 for ¹¹⁵In, 107 for ⁷¹Ga and 122 for ⁶⁷Zn, in mb (Pyykkö, Mol. Phys. 116, 1328, 2018), the last good to 8%. The cores are frozen, so their polarisation is left out. The atoms described are any H, any hydroxyl's O, the nearest metal to any H on metal and, where electrons are trapped, the nearby metal or pair of metals whose spheres gain most s electrons in r²SCAN. Beside an H, those must also match the metals that hold the electrons in our DFT code. If that leaves no O or no metal, the most changed one is added, which is that within 4 Å whose 1s level the defect moves most, up or down. In, Ga and Zn count as bonded to O within 2.65, 2.35 and 2.5 Å, and to H within 2.45, 2.2 and 2.25, and H to O within 1.3.", "film's_making": "The film is modelled by 8 cubic, periodic and stoichiometric cells of 162 atoms, with no surface and no hydrogen of their own. A learned potential cooled each from a melt, at 10 K/ps from 1,900 to 700 K, at no pressure. r²SCAN relaxed the cells to zero pressure, though a cube keeps a shear stress of about 1 GPa, and aged them: it put a vacancy (neutral, and +2) or a proton at each O, or a hydride beside each metal atom, relaxed, undid that and relaxed again, and kept any form that was over 0.04 eV lower with no O–O or metal–metal bond. A wider search can still find lower ones. A sputtered or ALD film isn't made so, and its structure may differ.", "known_errors": "Against PySCF's r²SCAN with all electrons in 11 small molecules, the gradients at In, Ga and Zn were on average 10 to 12% too small with the usual potentials, and 2 to 4% with semicore ones, which free the next s and p shells. With either they were about 4% too small at O, and 3% too large at H. In four cells of amorphous InGaZnO₄, semicore potentials raised In's by 10%, Ga's by 9% and Zn's by 4%. No value here is corrected for that. In five defects' cells with the usual potentials, a cutoff of 600 eV or four k-points moved an element's in r²SCAN by under 1% on average. No larger cell was tried, and no second code has repeated a film.", "lab_check": "Against seven measured couplings of Zn, Ga and O in crystalline oxides and hydroxides, r²SCAN's median miss was 20%, which misses our bar of 15%, LAK's 20% and HSE06's 18%. r²SCAN's were 20 to 26% too small at three Ga, 43% at the one Zn, and up to 17% too large at three O. With semicore potentials, which we tried afterwards, its median miss was 18%. We found none at In or H, or in a film.", "series": "Quadrupole couplings: added H atoms in amorphous Ga–Zn oxide (Ga:Zn = 1:1)", "cell": {"name": "cell 1, site 151", "atoms_with_no_defect": "Ga36 Zn36 O90", "side_Å": 12.61, "film's_density_g/cm³": 5.17}, "charge": "+1", "hydrogen_is": "a hydroxyl", "atoms_within_4_Å_of_the_defect_or_described_below,_by_their_numbers_in_this_cell,_xyz_in_Å": "H 162: 0.00 0.00 0.00; O 106: -0.19 -0.72 0.62; Zn 53: 2.14 -0.50 0.81; Zn 56: -1.36 -2.01 -0.26; O 83: 1.90 1.40 0.78; Zn 36: -0.76 -0.05 2.37; O 129: 2.05 -1.02 -1.01; O 115: -0.89 2.51 -0.49; Zn 66: -2.29 1.29 -0.97; O 145: -2.70 -0.63 -1.15; O 155: -1.86 1.59 2.09; Zn 70: 1.36 -2.78 -0.98; O 121: -0.10 1.68 -2.97; Ga 6: -1.15 3.05 1.22; O 76: -0.47 -3.11 -1.51; O 111: 0.77 0.67 3.36; Ga 3: 1.52 2.05 2.42; Zn 43: 2.79 2.45 -0.59; Ga 17: 0.03 3.23 -1.94; O 91: 2.61 -1.74 2.19; O 130: -1.86 -1.52 3.13; Ga 16: 3.28 -0.50 -2.21", "nuclei": [{"nucleus": "²H of atom 162", "is": "a hydroxyl's H", "neighbours_(and_how_many_O_each_metal_has)": "nearest O at 0.970 and 2.48 Å; its O has Zn at 1.95 Å (4 O), Zn at 1.95 Å (4 O), Zn at 2.35 Å (4 O)", "C_Q_MHz": {"r²SCAN": 0.287, "LAK": 0.287, "HSE06": 0.289}, "η": {"r²SCAN": 0.04, "LAK": 0.04, "HSE06": 0.04}}, {"nucleus": "¹⁷O of atom 106", "is": "a hydroxyl's O", "neighbours_(and_how_many_O_each_metal_has)": "Zn at 1.95 Å (4 O), Zn at 1.95 Å (4 O), Zn at 2.35 Å (4 O); H at 0.970 Å", "from_the_defect_Å": 0.97, "in_the_perfect_film": "Zn at 1.84 Å (4 O), Zn at 1.85 Å (4 O), Zn at 1.94 Å (4 O)", "moved_from_there_Å": 0.32, "in_the_perfect_film_in_r²SCAN": {"C_Q_MHz": 4.12, "η": 0.69}, "C_Q_MHz": {"r²SCAN": -6.47, "LAK": -6.77, "HSE06": -6.5}, "η": {"r²SCAN": 0.61, "LAK": 0.55, "HSE06": 0.62}}, {"nucleus": "⁶⁷Zn of atom 53", "is": "the most changed metal within 4 Å", "neighbours": "O at 1.90, 1.91, 1.91 and 2.35 Å; nearest metal Ga at 2.87 Å", "from_the_defect_Å": 2.34, "in_the_perfect_film": "O at 1.91, 1.93, 1.94 and 2.00 Å; nearest metal Zn at 2.91 Å", "moved_from_there_Å": 0.38, "in_the_perfect_film_in_r²SCAN": {"C_Q_MHz": 6.4, "η": 0.65}, "C_Q_MHz": {"r²SCAN": 42.0, "LAK": 42.7, "HSE06": 42.6}, "η": {"r²SCAN": 0.22, "LAK": 0.22, "HSE06": 0.24}}], "other_atoms_within_4_Å": {"columns": "the atom (and its neighbours), its distance from the defect in Å, C_Q in MHz in the perfect film in r²SCAN, the same here in r²SCAN, LAK and HSE06, and η here in r²SCAN", "rows": ["Zn 56 (4 O) 2.44 30.2 27.2 27.8 27.7 0.43", "O 83 (GaZn2) 2.48 4.68 4.21 3.92 4.36 0.42", "Zn 36 (4 O) 2.49 -20.3 -7.8 -8.0 -8.1 0.43", "O 129 (GaZn2) 2.51 -4.92 -4.30 -4.02 -4.49 0.98", "O 115 (Ga2Zn) 2.71 5.68 5.35 5.02 5.53 0.38", "Zn 66 (4 O) 2.80 -25.2 -19.6 -19.7 -20.3 0.51", "O 145 (GaZn3) 3.00 3.68 3.38 3.29 3.42 0.13", "O 155 (Ga2Zn) 3.22 4.64 4.46 4.24 4.60 0.41", "Zn 70 (4 O) 3.25 -18.1 -15.5 -15.6 -16.0 0.39", "O 121 (Ga3) 3.41 4.12 3.99 3.66 4.17 0.26", "Ga 6 (4 O) 3.48 -8.8 -7.4 -7.4 -7.5 0.83", "O 76 (GaZn2) 3.49 -4.22 -4.40 -4.17 -4.55 0.72", "O 111 (Ga2Zn) 3.51 5.85 5.66 5.30 5.82 0.29", "Ga 3 (4 O) 3.52 14.3 12.9 13.0 13.6 0.28", "Zn 43 (4 O) 3.76 14.6 -12.8 -13.0 -13.3 0.97", "Ga 17 (4 O) 3.77 16.5 17.1 17.1 18.0 0.73", "O 91 (Ga2Zn) 3.82 5.18 5.30 4.95 5.49 0.47", "O 130 (GaZn3) 3.94 -2.12 1.96 1.83 2.09 0.69", "Ga 16 (4 O) 3.99 -22.6 -20.3 -20.4 -21.3 0.43"]}, "run_times": ["r²SCAN ground state, with core levels and field gradients, in VASP, 2 runs (162 to 163 atoms): 577 to 800 s each on 16 vCPUs (AMD EPYC, Intel Xeon).", "LAK ground state, with core levels and field gradients, in VASP (163 atoms): 604 s on 16 vCPUs (AMD EPYC).", "HSE06 ground state, with core levels and field gradients, in VASP (163 atoms): 3,138 s on 16 vCPUs (Intel Xeon)."]}